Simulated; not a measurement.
{"formula": "BaRhZn2In", "space_group": "P4/mmm", "property": "electric field gradients and quadrupole couplings", "method": {"name": "r²SCAN", "program": "dft", "known_error": "In our tests on 74 crystals, 83 quadrupole couplings of various elements lay typically 10% from the measured ones, and within 25% four times in five, though small ones can be far off."}, "notes": ["The gradients are for atoms at rest. Vzz is the tensor's principal value of largest size. A coupling is the size of eQVzz/h, for the isotope's tabulated quadrupole moment Q (Stone, IAEA, INDC(NDS)-0833, 2021).", "Spin–orbit coupling is left out, which can move the gradients at and beside In. In our tests it moved some heavy elements' by next to nothing, and Bi's in Bi₂Se₃ by over half."], "caution": "Some of these results are doubtful; see the notes after them.", "structure": {"cell": {"a": 4.937, "c": 5.063}, "sites": [["Ba", "1a", 0, 0, 0], ["Rh", "1d", 0.5, 0.5, 0.5], ["Zn", "2e", 0, 0.5, 0.5], ["In", "1c", 0.5, 0.5, 0]], "relaxed_in": "r²SCAN", "starting_structure": "a calculated one from the Alexandria database"}, "values": {"sites": {"Ba": {"Vzz_1e21_V_per_m2": -0.68, "asymmetry": 0.0, "isotope": "137Ba", "quadrupole_coupling_size_MHz": 3.87, "highest_NQR_line_MHz": 1.94}, "Rh": {"Vzz_1e21_V_per_m2": 1.4, "asymmetry": 0.0}, "Zn": {"Vzz_1e21_V_per_m2": -12.6, "asymmetry": 0.02, "isotope": "67Zn", "quadrupole_coupling_size_MHz": 37.0, "highest_NQR_line_MHz": 11.1}, "In": {"Vzz_1e21_V_per_m2": -31.5, "asymmetry": 0.0, "Vzz_axis": "along c (towards a neighbouring Rh)", "isotope": "115In", "quadrupole_coupling_size_MHz": 588, "highest_NQR_line_MHz": 98.1}}}, "ground_state": {"method": "r²SCAN", "program": "dft", "energy_above_hull_meV_per_atom": 73, "magnetic_order": "none"}, "notes_on_the_results": {"notes": ["By Löwdin's projections, In's p orbital along the axis of Vzz holds 0.97 electrons, and the two across it 0.71 each on average. These counts move charge from anions to cations, so they compare only between sites with like neighbours, and to about 0.03 electron. In our tests such counts followed large changes of a gradient, but not always those of about 10%.", "At Ba, Rh and Zn, a coarser mesh of k-points may change the gradient by up to a quarter, or by 0.04 × 10²¹ V/m² where it is small."]}, "run_times": {"this_property": ["r²SCAN single point with electric field gradients, 2 runs (5 atoms): 18 s (1,458 k-points) and 36 s (3,136 k-points) on 4 vCPUs (AMD EPYC).", "r²SCAN single point (5 atoms, 686 k-points): 15 s on 4 vCPUs (AMD EPYC).", "Together these used 4.6 vCPU-minutes."]}}